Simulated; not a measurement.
{"formula": "Sr6Co3ScO12", "space_group": "P1", "property": "magnetic ground state among collinear orders", "method": {"name": "r²SCAN+U (U = 2.3 eV on Co)", "program": "dft", "known_error": "On oxides and halides with a U in our tests, it told rightly whether a magnet has a net moment or is an antiferromagnet in 158 of 184, missed measured ordered moments by 0.3 μB on average, and gave an order to 10 of 11 that really have none. Its competing phases and elements may have used one too. Put on one zero, their energies agreed within 0.13 meV per atom in nine of ten, but about one magnetic run in fifty ended in another state."}, "notes": ["The moments are spins alone, and a site's is that within a sphere whose radius is about 0.4 of its atom's shortest bond.", "A label such as Co3 counts that element's sites, in the structure's order.", "In our tests on oxides, the gap in r²SCAN with a U missed measured ones by 0.5 eV on average, and was about as often too wide as too narrow.", "With a U, an order of the d orbitals can distort a crystal far more than it really does."], "caution": "Some of these results are doubtful; see the notes after them.", "structure": {"cell": {"a": 6.563, "b": 6.576, "c": 6.587, "alpha": 93.36, "beta": 93.43, "gamma": 93.48}, "sites": [["Sr", "1a", 0, 0, 0], ["Sr", "1a", 0.1294, 0.8692, 0.5035], ["Sr", "1a", 0.3663, 0.3647, 0.266], ["Sr", "1a", 0.4982, 0.2353, 0.7648], ["Sr", "1a", 0.6316, 0.7346, 0.6346], ["Sr", "1a", 0.8701, 0.4957, 0.1319], ["Co", "1a", 0.2476, 0.6141, 0.8838], ["Co", "1a", 0.752, 0.1164, 0.3846], ["Co", "1a", 0.9969, 0.3717, 0.6306], ["Sc", "1a", 0.4996, 0.8657, 0.134], ["O", "1a", 0.0316, 0.2066, 0.3488], ["O", "1a", 0.1568, 0.3349, 0.9172], ["O", "1a", 0.2143, 0.7084, 0.1668], ["O", "1a", 0.2752, 0.5183, 0.6035], ["O", "1a", 0.3427, 0.8975, 0.8473], ["O", "1a", 0.4678, 0.0234, 0.4205], ["O", "1a", 0.5319, 0.5798, 0.9759], ["O", "1a", 0.6564, 0.1519, 0.1018], ["O", "1a", 0.7224, 0.3972, 0.4798], ["O", "1a", 0.7849, 0.8328, 0.2919], ["O", "1a", 0.8452, 0.0866, 0.6641], ["O", "1a", 0.9672, 0.6483, 0.7919]], "relaxed_in": "r²SCAN+U (U = 2.3 eV on Co)", "starting_structure": "a guess, made by putting other elements into another crystal's structure, and relaxing or resizing it with learned potentials"}, "values": {"magnetic_order": "antiferromagnetic", "kind_of_order_is_decided_in_this_method": false, "net_moment_μB_per_formula_unit": 0.0, "site_moments_μB": {"Co3": [2.95, -2.95], "O9": [0.16, -0.16], "O1": [0.12, -0.12], "O11": [0.14, -0.14], "O2": [0.12, -0.12], "O4": [0.16, -0.16], "O12": [0.13, -0.13]}, "list_of_orders": [{"order": "the ground state's order (spins opposed in 1/3 of the Co3–Co3 pairs at 6.58 Å)", "energy_meV_per_magnetic_atom": -1.2}, {"order": "spins opposed in 2/3 of the Co3–Co3 pairs at 6.58 Å", "energy_meV_per_magnetic_atom": -1.1}, {"order": "spins opposed in all of the Co3–Co3 pairs at 6.58 Å", "energy_meV_per_magnetic_atom": -0.1}, {"order": "parallel spins", "energy_meV_per_magnetic_atom": 0}]}, "ground_state": {"method": "r²SCAN+U", "program": "dft", "energy_above_hull_meV_per_atom": 1}, "notes_on_the_results": {"notes": ["By their coarse meshes of k-points, the list's energies can be several meV off.", "The crystal's structure is within 0.1 Å of space group R32.", "The crystal's relaxation began in space group R32 with 22 atoms in the primitive cell, and didn't keep that symmetry.", "Spins are opposed in 1/3 of the Co3–Co3 pairs at 6.58 Å and in 2/3 at 9.02 Å. The spins form alternating (100) layers, 6.5 Å apart. With its spins parallel, the net moment is 4.00 μB per formula unit, which counts the spin outside the spheres too.", "This is the lowest state found from 14 collinear starts. The list's distances and energies, per magnetic atom, are from rougher runs with fewer k-points, on the structure relaxed from parallel spins. With the full k-points, and relaxed only where that promised a gain, this state lies 1.2 meV per magnetic atom below parallel spins. Relaxing this order promised next to no gain, so its structure is the one to which the parallel start relaxed. The list leaves out the state without moments, which lies at +1097. The atoms that count as magnetic here are 1/3 of the Co.", "The electrons with a U may settle in several states, and this is the lowest that a search found in this cell. The orbitals with a U have less symmetry than the starting structure, and the atoms were free to follow. A run that starts from free atoms' orbitals, with high parallel spins, ends instead in another insulating state. That lies 106 meV per atom above the lowest state that a search of the orbitals finds, with both on a starting guess that a learned potential had relaxed and DFT hadn't."]}}